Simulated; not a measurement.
{"formula": "HfMo2O8", "space_group": "C2/c", "property": "point defect", "of": {"defect": "Fe on Hf's site"}, "method": {"name": "DD-RSH-CAM supercell at one k-point, with the atoms held where r²SCAN left them after a search in PBEsol, and corrected for its size", "program": "VASP 6.6.1, with our DFT code for the band gap and the permittivities, and pydefect 0.10.1 for the correction", "known_error": "Only four levels of V to Ni in semiconductors were checked, which were 0.5 eV from measured ones on average and up to 1.2."}, "notes": ["Charges from +2 to −4 were calculated, in a supercell of 88 atoms whose images lie 10.8 Å apart. There, at one mean-value k-point, away from Γ, VASP relaxed 33 defect structures with PBEsol, and then, with r²SCAN, the best at each charge that the defect held. A relaxation stops, often at its first step in the second functional, once it is predicted to gain under 4 meV more in the first or 8 meV in the second, and that gain is counted. One that runs out of steps may have up to 50 meV left. The size correction (after Kumagai and Oba) uses a static permittivity of 10.8 to 15.3 by axis.", "Only the nearest neighbours are listed, so longer bonds may be left out.", "The remaining notes are on the crystal's structure and ground state.", "In a wide-gap oxide of Ti, V, Nb, Ta, Mo or W, the gap in r²SCAN is typically 0 to 15% below the measured edge of absorption, by our tests."], "caution": "Some of these results are doubtful; see the notes after them.", "values": {"host_band_gap_eV": 5.55, "stable_charges": null, "transition_levels": [{"charges": "+2/-1", "above_valence_band_eV": null, "below_conduction_band_eV": null}, {"charges": "-1/-2", "above_valence_band_eV": null, "below_conduction_band_eV": null}]}, "structure": {"cell": {"a": 11.453, "b": 7.882, "c": 7.444, "beta": 122.28}, "sites": [["Hf", "4e", 0, 0.0192, 0.25], ["Mo", "8f", 0.2179, 0.278, 0.7577], ["O", "8f", 0.0931, 0.1127, 0.58], ["O", "8f", 0.1333, 0.4629, 0.6639], ["O", "8f", 0.1451, 0.2034, 0.2873], ["O", "8f", 0.1534, 0.1644, 0.9381]], "relaxed_in": "r²SCAN", "starting_structure": "a calculated one from the Materials Project"}, "ground_state": {"method": "r²SCAN", "program": "our DFT code", "energy_above_hull_meV_per_atom": 0, "magnetic_order": "none"}, "notes_on_the_results": {"notes": ["VASP then ran DD-RSH-CAM on five of the defect's structures and on the perfect cell, with the atoms held. Those are the states that were stable in r²SCAN or might become so, and the hybrid hasn't tested any other charge. The valence-band top is the perfect cell's highest level, moved by r²SCAN's step from its k-point to the true top, and the gap of 5.6 eV is DD-RSH-CAM's by our DFT code. These values leave out spin–orbit coupling, which hardly changes the ground state's gap. DD-RSH-CAM's share of exact exchange falls from 100% at short range to 22% at long range, which is the inverse of the crystal's electronic permittivity, and is half way between at 0.3 Å. Where a band edge is made of d levels whose shell isn't full, DD-RSH-CAM's gap can be far too wide: by 1 to 3 eV in the monoxides from MnO to NiO (Liu et al., 2020, J. Phys.: Condens. Matter 32, 015502). In our tests it is 0.7 eV too wide in TiO₂, whose shell is empty, and in LiCoO₂, whose cobalt has no moment, it is 6.5 eV where HSE06 gives 4.2.", "As the Fermi level rises through the gap, the defect's charge seems to go from +2 to −1, then −2. (+2/−1) isn't settled, and came out 0.86 eV above the valence-band top and 4.69 eV below the conduction-band bottom. It takes more than one electron at once (negative U), and there the charge +1 lies 0.91 eV higher and 0 lies 0.26 eV higher. (−1/−2) isn't settled, and came out 4.59 eV above the valence-band top and 0.96 eV below the conduction-band bottom.", "Counting from the valence-band top, the study from r²SCAN's energies, in HSE06's gap of 4.4 eV, has (+2/+1) at 0.83 eV; (+1/0) at 0.90 eV; (0/−1) at 1.15 eV; (−1/−2) at 3.70 eV. That puts (+2/+1) 3.55 eV, (+1/0) 3.48 eV, (0/−1) 3.22 eV and (−1/−2) 0.67 eV below HSE06's conduction-band bottom.", "At a charge of −2, with four unpaired electrons and 96% of the atoms' spin on one Fe, it has 6 O at 2.04 to 2.30 Å, where Hf had 8 O at 2.11 to 2.29 Å (of which 2 O are now 2.55 to 2.73 Å away). At a charge of −1, with five unpaired electrons and 91% of the atoms' spin on one Fe, it has 7 O at 2.01 to 2.31 Å, where Hf had 8 O at 2.11 to 2.29 Å (of which 1 O is now 2.59 Å away). At a charge of +2, with four unpaired electrons and 56% of the atoms' spin on one Fe, it has 6 O at 1.83 to 2.17 Å, where Hf had 8 O at 2.11 to 2.29 Å (of which 2 O are now 2.84 to 3.01 Å away), and lies 0.5 Å off the site.", "At a charge of +2, DD-RSH-CAM leaves a force of 4.6 eV/Å, net of any in the perfect cell, on an atom, so that state might gain up to some tenths of an eV by relaxing.", "Where Fe has a partly filled d or f shell, its levels are less sure, since its structures and spins are r²SCAN's, and a hybrid too can misplace such a shell. At a charge of +2 the host's own atoms have taken moments in the hybrid, which the runs without spin lack. That can make it far too stable, so these levels and energies can't be trusted.", "Another form of this crystal is 3 meV per atom lower, so this one may be unstable to a distortion that this supercell can't hold."]}, "run_times": {"this_property": ["Our DFT code, r²SCAN DFPT permittivity and Born charges with their ground state (22 atoms, 36 k-points, further k-points of its own for the field's response): 4 s on one H100 GPU.", "Our DFT code, RPA@r²SCAN dielectric matrix at one q-point with its ground state (22 atoms, 2 k-points, 1,185 empty bands, 150 eV screening cutoff): 27 s on 16 vCPUs (AMD EPYC).", "Our DFT code, DD-RSH-CAM single point (22 atoms, 3×3×3 k-mesh): 70 s on 16 vCPUs (AMD EPYC).", "Our DFT code, DD-RSH-CAM's screened stand-in single point with band energies (22 atoms, 3×3×3 k-mesh, bands at 3 k-points): 1.7 min on 16 vCPUs (AMD EPYC).", "Our DFT code, r²SCAN single point (22 atoms, 36 k-points): 14 s on 4 vCPUs (AMD EPYC).", "Our DFT code, HSE06 single point with band energies (22 atoms, 3×3×3 k-mesh, bands at 3 k-points): 88 s on 16 vCPUs (AMD EPYC).", "Our DFT code, r²SCAN single point with band energies (22 atoms, 75 k-points, bands at 4 k-points): 17 s on 4 vCPUs (AMD EPYC).", "Our DFT code, r²SCAN DFPT Γ-point phonons, permittivity and Born charges with their ground state (22 atoms, 36 k-points, further k-points of its own for the field's response): 57 s on 16 vCPUs (AMD EPYC).", "pydefect, finite-size charge corrections, 37 runs: 2 to 4 s each on 4 vCPUs, summing to 96 s.", "Its runs, timed or not, include those on the perfect crystal, and the semilocal search for the defect's structures."]}}